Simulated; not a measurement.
{"material": "an amorphous solid of 66.7% SiO₂, 33.3% PbO by moles", "nominal_atomic_percent": {"O": 62.5, "Pb": 12.49, "Si": 25.01}, "how_its_cells_were_made": "The learned potential PET-MAD-S 1.6 cooled 6 melts of about 100 atoms (starting temperature 3900 to 4400 K) at 85 to 97 K/ps, with its pressure corrected to DFT's, to 45% of their starting temperature, and then to 300 K in a few ps. VASP, in r²SCAN+rVV10 without spin, then relaxed each glass's atoms and volume at 0 K. Springs kept the hot anions from pairing. So fast a quench leaves more disorder than a real glass has, and the composition may really crystallise or unmix.", "cells": 6, "density": {"method": "The volume that VASP's r²SCAN+rVV10 gave after the learned potential's quench.", "known_error": "It was 4% from the measured density (root mean square) in 45 oxide glasses and dense films.", "g_per_cm3": 4.5}, "thermal_conductivity": {"method": "Calculated by the harmonic theory of Allen and Feldman, in r²SCAN+rVV10 without spin, by our plane-wave PAW DFT code. That relaxed each cell's atoms again at its volume, to 0.003 eV/Å, and found its force constants by perturbation theory, at 500 eV and Γ. They were interpolated to 4×4×4 wavevectors, with the long-ranged forces of the Born charges. A mode's diffusivity sums its couplings to the others by the heat flux, and we gave that sum's delta function a Gaussian's standard deviation of 1.2 to 1.3 meV, which is four spacings of the lower half of the modes. The modes have Bose–Einstein statistics, and the structure is frozen at every temperature. Anharmonicity, the long free paths of sound waves, any electrons' heat and a film's interfaces are left out.", "known_error": "It usually reads low, and it failed its check on films. For about 55 bulk oxide glasses at room temperature, it gave a median 0.8 of the measured value, and 0.65 to 1.1 for eight in ten. About a quarter of those were measured as diffusivities, which we multiplied by our own heat capacities. For 19 oxide and nitride films the median was 0.8 too, but that range was 0.5 to 1.6, and it predicted the changes between one laboratory's films no better than assuming none. In–Zn and In–Ga–Zn oxides read 0.45 to 0.75, and no oxide of Hf or Zr could be checked. Other temperatures are nearly unchecked, and the cold values can be much lower still, as Si₃N₄'s was at 100 K.", "numerical_tests": "In tests on three to fourteen oxide cells each, other k-points, a higher cutoff or HSE06 moved the value at 300 K by under 2%. Twice the atoms moved Al₂O₃'s by 2%, and SiO₂'s by −1 ± 8%. VASP's force constants, with our own sum, agreed within 3% in two cells.", "cautions": ["Some of these results are doubtful; see the notes after them."], "at_300_k_w_per_m_k": 0.519, "its_standard_error_over_the_cells": 0.02, "by_cell_at_300_k_w_per_m_k": {"1": 0.537, "2": 0.527, "3": 0.574, "4": 0.428, "5": 0.542, "6": 0.508}, "thermal_diffusivity_at_300_k_mm2_per_s": 0.299, "by_temperature_w_per_m_k": {"100 K": 0.275, "150 K": 0.367, "200 K": 0.434, "250 K": 0.482, "300 K": 0.519, "400 K": 0.571, "500 K": 0.604, "600 K": 0.626}, "notes_on_the_results": {"cautions": ["In cells 3, 5 and 6, some interpolated modes away from Γ are imaginary, and are left out."]}}, "minimum_thermal_conductivity": {"method": "Cahill and Pohl's formula, for comparison, with the speeds of sound from Voigt's averages of VASP's r²SCAN+rVV10 elastic constants. For those a learned potential proposed how the ions follow a strain.", "known_error": "For about 75 oxides and nitrides, the value at 300 K was a median 1.0 times the measured one, and 0.7 to 1.6 for eight in ten. Such cells' Young's moduli average about a fifth under the measured ones, so the speeds are probably a tenth low.", "longitudinal_and_transverse_speeds_km_per_s": [3.49, 1.98], "at_300_k_w_per_m_k": 0.63, "at_high_temperature_w_per_m_k": 0.66}, "thermodynamics": {"method": "Our harmonic sums over the same r²SCAN+rVV10 modes of our DFT code, at constant volume.", "known_error": "They weren't checked against measurements. They leave out anharmonicity, expansion, the glass transition and the configurational entropy.", "heat_capacity_j_per_g_k": {"100 K": 0.178, "150 K": 0.248, "200 K": 0.303, "250 K": 0.348, "300 K": 0.386, "400 K": 0.442, "500 K": 0.479, "600 K": 0.504}, "vibrational_entropy_at_300_k_j_per_k_and_mole_of_atoms": 20.0, "zero_point_energy_mev_per_atom": 87.6}, "vibrations": {"method": "Our sums over the same harmonic r²SCAN+rVV10 modes and Allen–Feldman diffusivities of our DFT code, with the cells pooled. A participation ratio is 1 where all atoms share a mode's energy equally.", "known_error": "They weren't checked against measurements. In four cells of various glasses, VASP's wavenumbers agreed within about 5 cm⁻¹ (root mean square). So small a cell describes the lowest band poorly, and overstates a localised mode's participation ratio.", "columns": ["per cent of the modes", "their mean diffusivity in mm²/s", "per cent of the conductivity at 300 K", "their mean participation ratio at Γ", "per cent of the infrared intensity at Γ, by the Born charges of every cell"], "by_wavenumber_per_cm": {"0 to 100": [15.2, 0.357, 27.1, 0.18, 1.1], "100 to 200": [13.2, 0.34, 21.7, 0.41, 2.8], "200 to 300": [11.2, 0.335, 16.9, 0.4, 2.6], "300 to 400": [11.8, 0.291, 13.8, 0.41, 4.4], "400 to 500": [12.1, 0.269, 11.3, 0.41, 12.2], "500 to 600": [4.8, 0.165, 2.4, 0.34, 3.3], "600 to 700": [3.9, 0.217, 2.0, 0.31, 2.1], "700 to 800": [5.3, 0.181, 1.8, 0.23, 3.9], "800 to 900": [3.2, 0.051, 0.2, 0.09, 5.8], "900 to 1000": [6.3, 0.118, 0.8, 0.13, 22.9], "1000 to 1100": [8.0, 0.189, 1.3, 0.18, 28.8], "1100 to 1200": [4.5, 0.2, 0.6, 0.12, 9.2], "1200 to 1300": [0.4, 0.096, 0.0, 0.04, 0.9]}}, "dielectric_response": {"method": "Perturbation theory in r²SCAN+rVV10 by our DFT code, on a shifted 2×2×2 mesh, with the ions' part from the harmonic modes at Γ. One soft mode can dominate that part in a cell, so these are medians over every cell.", "known_error": "These weren't themselves checked against measurements. In 356 oxide cells both constants were a median 2% above those of a method in VASP, whose static constant erred by about 25% against measured oxides. That one was 1.6 to 1.8 times too high for five of nine films with much La or Zr, and only 0.4 to 0.6 of the four highest measured constants, those of Nb₂O₅, SrTa₂O₆, LaLuO₃ and a bismuth borate.", "electronic_dielectric_constant": 2.92, "static_dielectric_constant": 9.82, "mean_born_charges_e": {"O": -1.86, "Pb": 2.7, "Si": 3.33}}, "run_times": ["r²SCAN+rVV10 relaxation, perturbation theory with a field and Allen–Feldman sums in our DFT code, 6 runs (99 to 101 atoms): 501 to 684 s each on 16 vCPUs (AMD EPYC)."]}